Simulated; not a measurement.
{"series": "CH3N(CH3)CH2C(CH2)O*, on the clean faces of conductors", "what_changes": "the face", "about": "These values are gathered from the members' own records, and the series may have further members that aren't given here. A pair of members is compared in the methods that have both. The methods disagree on it if two put it in opposite orders, each by more than any stated margin, and it's otherwise too close to tell if one is within that margin. Signs are counted likewise. A percentage is null where the mean size is within the margin. Agreement between methods doesn't show that they're right.", "quantities": [{"quantity": "the energy of 5 CH4(g) + H2O(g) + NH3(g) → CH3N(CH3)CH2C(CH2)O* + 7.5 H2(g), in eV", "methods_and_checks": ["Plane-wave PAW DFT. rev-vdW-DF2 made the structures and vibrations, from starts that learned potentials proposed, and r²SCAN+rVV10, optB88-vdW and RPBE are single points on those structures. optB88-vdW is close kin to rev-vdW-DF2, so their agreement shows little, and RPBE has no dispersion, so it binds large fragments too weakly. A star marks what is adsorbed. Each fragment is alone in its cell on a clean face, where a film that grows is crowded and rough. Energies are electronic, with no zero-point energy unless they say so. Against 9 binding energies of H, O and small molecules on Ru, Rh and Ir, derived from measurements, the mean absolute error was 0.33 eV (29% of the mean size) in rev-vdW-DF2, 0.49 (43%) in r²SCAN+rVV10, 0.33 (29%) in optB88-vdW and 0.29 (25%) in RPBE. In rev-vdW-DF2, all of them were too strong. RPBE's error is mostly that of NH₃ and two alkanes, which it binds too weakly or not at all. In rev-vdW-DF2, 7 differences between them of over 0.2 eV (0.61 on average) were 25% off, and 100% had the right sign. So rev-vdW-DF2 missed our pass mark (0.2 eV and 25%, with differences under 50% off and 85% right in sign). Trends between faces are barely tested. No measured case had a halogen, a precursor or a large ligand, or was on Mo or a compound."], "members": [{"member": "Cu(111)", "rev-vdW-DF2": 4.96, "r²SCAN+rVV10": 5.14, "optB88-vdW": 4.8, "RPBE": 7.65}, {"member": "NiSi(010)", "rev-vdW-DF2": 3.46, "r²SCAN+rVV10": 3.76, "optB88-vdW": 3.34, "RPBE": 6.19}, {"member": "δ-Ni₂Si(100)", "rev-vdW-DF2": 3.54, "r²SCAN+rVV10": 3.92, "optB88-vdW": 3.43, "RPBE": 6.14}], "agreement": {"margin": 0.05, "all methods but RPBE": {"on_each_member's_sign": {"agree": 3, "disagree": 0}, "on_each_pair's_order": {"agree": 3, "disagree": 0}}, "all methods": {"on_each_member's_sign": {"agree": 3, "disagree": 0}, "on_each_pair's_order": {"agree": 2, "disagree": 0, "too_close_to_tell": 1}}, "r²SCAN+rVV10 against rev-vdW-DF2": {"on_each_member's_sign": {"agree": 3, "disagree": 0}, "on_each_pair's_order": {"agree": 3, "disagree": 0}, "mean_difference": 0.287, "mean_absolute_difference_as_percent_of_the_mean_size": 7.2, "mean_absolute_difference_in_changes_between_members_as_percent_of_their_mean_size": 13.3}, "optB88-vdW against rev-vdW-DF2": {"on_each_member's_sign": {"agree": 3, "disagree": 0}, "on_each_pair's_order": {"agree": 3, "disagree": 0}, "mean_difference": -0.13, "mean_absolute_difference_as_percent_of_the_mean_size": 3.3, "mean_absolute_difference_in_changes_between_members_as_percent_of_their_mean_size": 3.3}, "RPBE against rev-vdW-DF2": {"on_each_member's_sign": {"agree": 3, "disagree": 0}, "on_each_pair's_order": {"agree": 2, "disagree": 0, "too_close_to_tell": 1}, "mean_difference": 2.67, "mean_absolute_difference_as_percent_of_the_mean_size": 67.1, "mean_absolute_difference_in_changes_between_members_as_percent_of_their_mean_size": 8.7}}}]}